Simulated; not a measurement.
{"formula": "SrIn3", "space_group": "Cmcm", "property": "orbital make-up of the electronic states", "method": {"name": "r²SCAN, with Löwdin's projections of the states", "program": "our DFT code", "known_error": "In our tests on 61 crystals, our DFT code and VASP agreed within 0.05 eV on a centre and 1 point on a share nine times in ten, but another choice of orbitals often changes a share by 10 to 60% of itself, and typically moves a centre by 0.1 eV, or by 0.3 for an early metal's d and 0.7 for a metal's p."}, "notes": ["Our DFT code projects the states on free atoms' orbitals, made orthogonal by Löwdin's method, and our own script averages over energy, so counts and shares are approximate.", "A shell's centre is the mean energy of the middle 80% of its filled states, over all its element's atoms, and its marks are the means around their 10% and 90% points. Its count includes its share of the bonds, so a formally empty shell has one too.", "Energies are from the Fermi level, and states are counted down to −17 eV. A shell may have gaps between its marks, so its centre is a mean and needn't be a level. Weight in a distant band can pull a mark far out, and the centre too.", "Densities of states are of both spins, and are converged to about 5%, except beside narrow peaks and in dips. Those at the Fermi level are averaged over about 0.1 eV, so beside a steep edge they take in its tail.", "The rest of the states lies in shells that aren't named, such as most elements' outer s, or in no orbital, as between the atoms. Most metals' empty p shells aren't projected on, so their neighbours' counts and shares take in part of that weight.", "The empty d shell of Sr is projected on for the shares, and not for the counts.", "The d shell of Sr is wide enough to take in part of the neighbours' states, so its weight at the Fermi level can be too high.", "These states are calculated without spin–orbit coupling, which would split In 5p."], "caution": "The crystal's structure or ground state is in some doubt; see the notes after the results.", "values": {"filled_shells": {"In 5s": {"electrons_per_atom": 1.3, "centre_eV": -5.09, "lower_mark_eV": -8.3, "upper_mark_eV": -1.6}, "In 5p": {"electrons_per_atom": 2.2, "centre_eV": -2.68, "lower_mark_eV": -6.9, "upper_mark_eV": -0.5}}, "states_at_the_fermi_level_per_eV_per_atom": 0.44, "mean_states_per_eV_per_atom_in_ranges_from_the_fermi_level": {"−1.5 to 0 eV": 0.49, "−0.3 to 0 eV": 0.42, "0 to 0.3 eV": 0.42, "0 to 1.5 eV": 0.42}, "shares_at_the_fermi_level_percent": {"In 5p": 62, "Sr 4d": 24, "In 5s": 11, "the rest": 3}, "states_at_the_fermi_level_per_eV_per_atom_of_its_element": {"Sr 4d": 0.42, "In 5s": 0.064, "In 5p": 0.36}}, "structure": {"cell": {"a": 6.587, "b": 13.765, "c": 5.079}, "sites": [["Sr", "4c", 0, 0.1982, 0.25], ["In", "4c", 0, 0.6242, 0.25], ["In", "8g", 0.2363, 0.9331, 0.25]], "relaxed_in": "r²SCAN", "starting_structure": "a calculated one from the Alexandria database"}, "ground_state": {"method": "r²SCAN", "program": "our DFT code", "energy_above_hull_meV_per_atom": 37, "magnetic_order": "none"}, "notes_on_the_results": {"notes": ["Within 1.5 eV of the Fermi level the density of states, per eV and atom and averaged over about 0.1 eV, is highest (0.59) at −0.70 eV. Within 1.5 eV of the Fermi level it is lowest (0.36) at +0.60 eV.", "The remaining notes are on the crystal's structure and ground state.", "Only estimates put some other structures of this formula higher, so one may still be lower. They rest partly on a stored DFT result in our DFT code's r²SCAN+rVV10, shifted by a fit to the scale of our DFT code's r²SCAN, and partly on structures that a learned potential relaxed, and DFT didn't."]}, "run_times": {"this_property": ["Our DFT code, r²SCAN single point with density of states, 2 runs (8 atoms, 252 k-points, 1,573-point k-mesh for the density of states): 26 to 49 s each on 16 vCPUs (Intel Xeon).", "Of these, the runs added for the analysis of the shells (methods run: r²SCAN) used 6.9 vCPU-minutes.", "Of these, the runs added for the analysis of the Fermi level (methods run: r²SCAN) used 13 vCPU-minutes.", "A calculation may also rest on runs that weren't added for it."]}}